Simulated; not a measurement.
{"formula": "BaRuIn4", "space_group": "Pmma", "property": "orbital make-up of the electronic states", "method": {"name": "r²SCAN, with Löwdin's projections of the states", "program": "our DFT code", "known_error": "In our tests on 61 crystals, our DFT code and VASP agreed within 0.05 eV on a centre and 1 point on a share nine times in ten, but another choice of orbitals often changes a share by 10 to 60% of itself, and typically moves a centre by 0.1 eV, or by 0.3 for an early metal's d and 0.7 for a metal's p."}, "notes": ["Our DFT code projects the states on free atoms' orbitals, made orthogonal by Löwdin's method, and our own script averages over energy, so counts and shares are approximate.", "A shell's centre is the mean energy of the middle 80% of its filled states, over all its element's atoms, and its marks are the means around their 10% and 90% points. Its count includes its share of the bonds, so a formally empty shell has one too.", "Energies are from the Fermi level, and states are counted down to −12 eV, or −17 for Ba 5p, In 5s and In 5p. A shell may have gaps between its marks, so its centre is a mean and needn't be a level. Weight in a distant band can pull a mark far out, and the centre too.", "Densities of states are of both spins, and are converged to about 5%, except beside narrow peaks and in dips. Those at the Fermi level are averaged over about 0.1 eV, so beside a steep edge they take in its tail.", "The rest of the states lies in shells that aren't named, such as most elements' outer s, or in no orbital, as between the atoms. Most metals' empty p shells aren't projected on, so their neighbours' counts and shares take in part of that weight.", "The empty d shell of Ba is projected on for the shares, and not for the counts.", "The d shell of Ba is wide enough to take in part of the neighbours' states, so its weight at the Fermi level can be too high.", "These states are calculated without spin–orbit coupling, which would split Ba 5p and In 5p."], "structure": {"cell": {"a": 8.655, "b": 4.433, "c": 8.085}, "sites": [["Ba", "2e", 0.25, 0, 0.3905], ["Ru", "2e", 0.25, 0, 0.819], ["In", "2a", 0, 0, 0], ["In", "2f", 0.25, 0.5, 0.0519], ["In", "4j", 0.0724, 0.5, 0.7072]], "relaxed_in": "r²SCAN", "starting_structure": "a calculated one from the Open Quantum Materials Database"}, "values": {"filled_shells": {"Ba 5p": {"electrons_per_atom": 5.9, "centre_eV": -13.62, "lower_mark_eV": -13.8, "upper_mark_eV": -13.1}, "Ru 4d": {"electrons_per_atom": 7.6, "centre_eV": -1.64, "lower_mark_eV": -3.5, "upper_mark_eV": -0.5}, "In 5s": {"electrons_per_atom": 1.2, "centre_eV": -5.23, "lower_mark_eV": -8.2, "upper_mark_eV": -2.2}, "In 5p": {"electrons_per_atom": 2.1, "centre_eV": -2.66, "lower_mark_eV": -7.5, "upper_mark_eV": -0.4}}, "states_at_the_fermi_level_per_eV_per_atom": 0.59, "mean_states_per_eV_per_atom_in_ranges_from_the_fermi_level": {"−1.5 to 0 eV": 0.78, "−0.3 to 0 eV": 0.73, "0 to 0.3 eV": 0.5, "0 to 1.5 eV": 0.35}, "shares_at_the_fermi_level_percent": {"In 5p": 47, "Ru 4d": 31, "Ba 5d": 13, "In 5s": 4, "the rest": 4}, "states_at_the_fermi_level_per_eV_per_atom_of_its_element": {"Ba 5d": 0.45, "Ru 4d": 1.1, "In 5s": 0.039, "In 5p": 0.42}}, "ground_state": {"method": "r²SCAN", "program": "our DFT code", "energy_above_hull_meV_per_atom": 81, "magnetic_order": "none"}, "notes_on_the_results": {"notes": ["Within 1.5 eV of the Fermi level the density of states, per eV and atom and averaged over about 0.1 eV, is highest (1.25) at the lower end of that range. Within 1.5 eV of the Fermi level it is lowest (0.24) at +0.60 eV."]}, "run_times": {"this_property": ["Our DFT code, r²SCAN single point with density of states, 2 runs (12 atoms, 160 k-points, 960-point k-mesh for the density of states): 44 to 54 s each on 16 vCPUs (Intel Xeon).", "Of these, the runs added for the analysis of the shells (methods run: r²SCAN) used 12 vCPU-minutes.", "Of these, the runs added for the analysis of the Fermi level (methods run: r²SCAN) used 14 vCPU-minutes.", "A calculation may also rest on runs that weren't added for it."]}}